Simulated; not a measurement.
{"material": "amorphous Sb₄₉Ge₁₉Te₃₂", "nominal_atomic_percent": {"Ge": 19.0, "Sb": 49.0, "Te": 32.0}, "how_its_cells_were_made": "A learned potential (a NEP) cooled 6 melts of about 100 atoms (starting temperature 1200 K) at 0.7 to 2.1 K/ps, under 0.3 GPa, and another, PET-MAD, annealed them. VASP, in r²SCAN+rVV10 without spin, then relaxed each glass's atoms and volume at 0 K. The melts were cooled under a load, which was chosen to bring six trial glasses near their measured densities. So fast a quench leaves more disorder than a real glass has, and the composition may really crystallise or unmix.", "cell": "Number 5 of 6. One cell's values scatter about the glass's.", "atoms_in_the_cell": {"Ge": 19, "Sb": 48, "Te": 31}, "structure": {"method": "A learned potential's quench, last relaxed in r²SCAN+rVV10 by our DFT code.", "cubic_cell_side_angstrom": 14.569, "positions_angstrom": {"Ge": [[2.19, 10.48, 12.73], [2.99, 7.34, 8.62], [8.64, 5.64, 4.45], [12.09, 4.06, 8.06], [1.63, 10.81, 0.49], [3.5, 5.41, 7.0], [13.27, 4.71, 1.93], [10.59, 8.18, 2.8], [3.7, 1.63, 7.4], [3.8, 3.0, 5.26], [2.0, 1.83, 12.16], [2.34, 5.56, 0.09], [12.19, 1.48, 14.13], [5.08, 12.39, 14.32], [13.74, 10.56, 0.46], [10.06, 4.21, 3.06], [8.26, 2.86, 2.03], [4.25, 10.85, 3.23], [9.89, 1.67, 0.59]], "Sb": [[11.11, 1.72, 7.2], [11.65, 2.26, 11.57], [10.07, 12.23, 0.08], [6.72, 12.21, 9.06], [14.41, 0.9, 6.4], [9.86, 0.98, 9.71], [9.11, 9.27, 11.64], [11.86, 10.22, 5.62], [13.54, 14.55, 1.34], [3.23, 3.21, 1.14], [3.17, 13.26, 5.14], [7.96, 9.26, 6.53], [7.56, 1.59, 4.38], [0.56, 6.73, 1.85], [3.9, 12.13, 9.87], [1.79, 5.62, 12.01], [0.95, 9.2, 6.15], [6.31, 5.87, 11.08], [12.35, 3.11, 3.94], [3.46, 9.83, 7.57], [2.04, 14.1, 7.73], [6.27, 4.24, 4.88], [3.87, 7.45, 11.17], [13.39, 8.92, 10.15], [6.5, 0.1, 0.41], [8.47, 3.55, 10.05], [10.5, 9.32, 8.06], [9.73, 4.21, 12.59], [8.04, 12.83, 2.12], [1.15, 14.35, 13.97], [4.84, 5.31, 2.38], [1.66, 3.23, 3.63], [4.29, 7.39, 0.3], [12.21, 12.06, 2.08], [9.98, 5.61, 8.74], [4.99, 9.06, 5.25], [1.12, 0.38, 3.83], [2.9, 13.03, 1.3], [13.37, 7.95, 14.49], [5.83, 1.88, 10.53], [4.87, 10.58, 12.22], [12.66, 13.09, 8.59], [13.64, 3.98, 10.31], [2.7, 8.96, 2.05], [13.19, 5.19, 5.85], [0.72, 12.55, 11.74], [7.18, 4.99, 0.75], [0.64, 8.28, 12.31]], "Te": [[10.98, 5.76, 1.12], [2.82, 7.1, 4.86], [10.13, 9.43, 14.46], [10.37, 0.16, 2.76], [6.27, 10.51, 1.35], [13.44, 8.54, 3.58], [9.06, 3.55, 6.61], [8.56, 0.63, 13.1], [1.13, 11.39, 4.35], [6.17, 0.73, 7.73], [0.17, 11.07, 8.75], [3.61, 3.31, 9.47], [12.88, 11.35, 12.56], [10.68, 6.99, 5.39], [7.43, 7.55, 13.08], [4.91, 1.14, 3.51], [7.74, 7.37, 2.63], [9.54, 10.52, 4.09], [6.74, 9.27, 9.25], [12.23, 13.02, 5.82], [0.09, 1.13, 10.37], [3.98, 14.49, 11.79], [7.79, 11.7, 12.24], [6.79, 11.85, 6.21], [10.34, 11.8, 9.41], [0.31, 6.98, 8.56], [11.4, 6.22, 11.37], [13.93, 3.47, 14.25], [0.79, 3.48, 7.06], [5.44, 3.88, 12.92], [6.11, 5.9, 7.17]]}}, "density": {"method": "The volume that VASP's r²SCAN+rVV10 gave after the learned potential's quench.", "known_error": "It was about 4% under the measured density in 32 chalcogenide glasses and films.", "g_per_cm3": 6.0}, "thermal_conductivity": {"method": "Calculated by the harmonic theory of Allen and Feldman, in r²SCAN+rVV10 without spin, by our plane-wave PAW DFT code. That relaxed the cell's atoms again at its volume, to 0.003 eV/Å, and found its force constants by perturbation theory, at 300 eV and Γ. They were interpolated to 4×4×4 wavevectors. The long-ranged forces of the Born charges are left out in this cell, where the filled and empty levels at that k-point, which may be a defect's, lie within 0.5 eV, and the levels there are smeared by 0.05 eV. A mode's diffusivity sums its couplings to the others by the heat flux, and we gave that sum's delta function a Gaussian's standard deviation of 0.31 meV, which is four spacings of the lower half of the modes. The modes have Bose–Einstein statistics, and the structure is frozen at every temperature. Anharmonicity, the long free paths of sound waves, any electrons' heat and a film's interfaces are left out.", "known_error": "It usually reads low, and it failed its check on changes. For about 35 chalcogenide glasses and films at room temperature, it gave a median of about 0.75 of the measured value, and 0.6 to 1.15 for eight in ten. Most bulk selenides read about 0.7, as did Ge₂Sb₂Te₅, the best-measured film, while one laboratory's films and two Te-rich glasses mostly read high. It followed the changes among bulk Ge–Ga–Se glasses, but among like tellurides it did worse than assuming none. Other temperatures are unchecked, and many such glasses soften or crystallise below 600 K.", "at_300_k_w_per_m_k": 0.16, "along_x_y_and_z_at_300_k_w_per_m_k": [0.17, 0.136, 0.173], "by_temperature_w_per_m_k": {"100 K": 0.149, "150 K": 0.156, "200 K": 0.158, "250 K": 0.159, "300 K": 0.16, "400 K": 0.16, "500 K": 0.161, "600 K": 0.161}}, "notes_on_the_results": {"remarks": ["1 of the 6 melts showed Bragg peaks at first, and ended amorphous only when cooled again, faster."]}, "run_times": ["r²SCAN+rVV10 relaxation, perturbation theory and Allen–Feldman sums in our DFT code (98 atoms): 964 s on 16 vCPUs (AMD EPYC)."]}